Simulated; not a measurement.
{"formula": "LaPt2", "space_group": "Fd-3m", "property": "Bader charges", "method": {"name": "r²SCAN, with Bader's analysis of the density", "program": "our DFT code", "known_error": "In our tests on over 100 crystals, our DFT code's and VASP's mean charges of an element differed by 0.01 e in the median, and by about 0.3 e at most, in perchlorates, where our DFT code's match a calculation with all the electrons."}, "notes": ["A Bader charge is not an oxidation state: in a salt it's usually smaller, and in an alloy it also counts how the atoms share the space.", "Our own script averages the atoms' charges, and gives any maximum of the density on a bond between two like atoms of a non-metal or metalloid to those atoms.", "Electrons between the atoms, as in an electride, count as an atom's unless the density has a maximum there.", "The values leave out spin–orbit coupling."], "structure": {"origin_choice": 2, "cell": {"a": 7.823}, "sites": [["La", "8a", 0.125, 0.125, 0.125], ["Pt", "16d", 0.5, 0.5, 0.5]], "relaxed_in": "r²SCAN", "starting_structure": "a measured one from the Crystallography Open Database"}, "values": {"mean_charges_e": {"La": 1.53, "Pt": -0.77}, "mean_basin_volumes_Å3": {"La": 19.6, "Pt": 20.1}}, "ground_state": {"method": "r²SCAN", "program": "our DFT code", "energy_above_hull_meV_per_atom": 10, "magnetic_order": "none"}, "run_times": {"this_property": ["Our DFT code, r²SCAN single point with Bader charges (6 atoms, 9×9×9 k-mesh): 5 s on 4 vCPUs (AMD EPYC)."]}}